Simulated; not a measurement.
{"formula": "Ti6CrBi2", "space_group": "P-62m", "property": "altermagnetism and spin splitting", "method": {"name": "r²SCAN", "program": "dft", "known_error": "Its classing of a given order agreed with a second analysis for all 137 antiferromagnets in our tests, so it is as sure as the calculated order and structure."}, "notes": ["The values leave out spin–orbit coupling.", "The remaining notes are on the crystal's structure and ground state.", "r²SCAN puts the magnetic metals Cr, Fe and Co too low in energy beside many of their compounds, so one that has been made can seem unstable, most of all where that element is among its competing phases.", "A non-collinear magnetic order, of which none was calculated, may be lower.", "r²SCAN can give a metal moments that are too large, or that the real one lacks, and can choose the wrong order."], "caution": "The crystal's structure or ground state is in some doubt; see the notes after the results.", "structure": {"cell": {"a": 7.493, "c": 3.481}, "sites": [["Ti", "3f", 0.3684, 0, 0], ["Ti", "3g", 0.7605, 0, 0.5], ["Cr", "1a", 0, 0, 0], ["Bi", "2d", "1/3", "2/3", 0.5]], "relaxed_in": "r²SCAN", "starting_structure": "a calculated one from the Open Quantum Materials Database"}, "values": {"is_altermagnet": false, "largest_spin_moment_within_a_sphere_μB": 1.83}, "ground_state": {"method": "r²SCAN", "program": "dft", "energy_above_hull_meV_per_atom": 77, "magnetic_order": "antiferromagnetic"}, "notes_on_the_results": {"notes": ["In the calculated order, spins are opposed in all of the Cr–Cr pairs at 3.48 Å. The real crystal's pattern can be another.", "It isn't an altermagnet, since a translation takes one spin's atoms to the other's, which makes the two spins' bands the same at every k-point. None of the orders that were searched is one.", "The remaining notes are on the crystal's structure and ground state.", "In its magnetic order, a distortion strains the crystal by up to 0.4% and shifts atoms by up to 0.03 Å, which is averaged out in the structure that is given."]}}